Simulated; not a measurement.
{"formula": "Sc5Mg2Ir2In", "space_group": "P4/mbm", "property": "optical response and colour of a metal", "method": {"name": "r²SCAN", "program": "dft", "known_error": "In our tests on 21 metals, its reflectance near 633 nm missed the measured one by 4 percentage points in the median, but by 19 to 28 in copper, TiN and AuAl₂, and in an earlier test by 38 in VN."}, "notes": ["The spectrum is that of independent particles, without local fields or spin–orbit coupling. The free electrons' damping isn't calculated, but taken as 0.1 eV. The transitions between bands are smeared by 0.1 eV, and their lifetimes, which would smooth peaks and dips, are left out.", "A reflectance is a flat surface's at normal incidence, and the colour is that of its mirror reflection in daylight. They and ε are means over polarisations. The film is free-standing and has that mean ε, and the sunlight is AM1.5G. The sphere is far smaller than the wavelength, and a value for a range is a mean over photon energy.", "The lowest plasmon is taken as the first energy at which ε₁ rises through zero with an ε₂ under 2, or under 5 if that zero is sharp. The strongest peak of energy loss can lie far higher. Over 8 eV ε₁ often grazes zero, so the plasmon can be many eV wide, and another zero could have counted. Its energy hasn't been tested against measurement."], "values": {"unscreened_plasma_energy_of_free_electrons_eV": 2.98, "least_unscreened_plasma_energy_over_polarisations_eV": 2.64, "polarisation_of_plasmon_and_onset": "along c", "lowest_plasmon_eV": 12.85, "interband_onset_eV": null, "reflectance_percent": {"450 nm": 46, "550 nm": 49, "633 nm": 50, "650 nm": 50}, "permittivity_at_633_nm": {"ε1": -0.41, "ε2": 15}, "interband_ε2": {"0.5 eV": 101, "0.75 eV": 48, "1 eV": 26, "1.25 eV": 19, "1.5 eV": 17, "2 eV": 15, "3 eV": 12, "5 eV": 9.3}, "plasmonic_quality_−ε1/ε2_at_633_nm": 0.03, "colour_CIELAB": {"L*": 75, "a*": 0, "b*": 3, "C*": 3}, "sunlight_absorbed_by_an_opaque_piece_percent": 43, "daylight_through_a_10_nm_film_percent": 31, "width_of_hyperbolic_range_eV": 0.0, "absorption_of_a_small_sphere_in_water_um2_per_um3": {"400 to 700 nm": 19, "700 to 1350 nm": 7.4}, "mean_interband_ε2_from_800_to_2500_nm": 36}, "structure": {"cell": {"a": 11.346, "c": 3.447}, "sites": [["Sc", "2c", 0, 0.5, 0.5], ["Sc", "8j", 0.0725, 0.21, 0.5], ["Mg", "4g", 0.1763, 0.6763, 0], ["Ir", "4g", 0.3719, 0.8719, 0], ["In", "2a", 0, 0, 0]], "relaxed_in": "r²SCAN", "starting_structure": "a calculated one from the Alexandria database"}, "ground_state": {"method": "r²SCAN", "program": "dft", "energy_above_hull_meV_per_atom": 90, "magnetic_order": "none"}, "notes_on_the_results": {"notes": ["The free electrons' plasma energy is 2.98 eV (2.6 across c and 3.6 along c). The plasmon is given for light polarised along c, where the crystal conducts best. That polarisation's ε₁ first rises through zero at 4.11 eV, but with an ε₂ of 9.3 that is too damped to count as a plasmon. The lowest zero that is sharp, or has little loss, is the plasmon at 12.85 eV.", "For light polarised along c, the ε₂ of the transitions between bands is already over 1 at 0.3 eV, the lowest energy that is looked at, so no onset is given. A clear window, in which it stays under 1 just above the plasmon, is looked for only where the plasmon lies under 5 eV.", "At 633 nm, depending on the polarisation, it reflects 49% across c and 51% along c, a contrast of 3 points by the unrounded values.", "The absorption of a small sphere of it in water has no strong, clear peak between 0.5 and 5 eV, but rises to 58 μm² per μm³ by 5 eV. The sphere's plasmon needs ε₁ near −3.5 and a small ε₂.", "From 2.49 eV to 3.41 eV, ε₁ is negative for one polarisation and positive for another, and that is the widest of several such stretches. But to count as hyperbolic it has to be larger in size than ε₂ in both, and no such range is 0.05 eV wide. Within that stretch it comes nearest at 3.16 eV, where ε is 0.69 + 11i across c and −2.5 + 13i along c."]}, "run_times": {"this_property": ["r²SCAN single point with independent-particle optics (20 atoms, 144 k-points, 72-point k-mesh for the optics, 321 bands, k·p interpolation between the k-points): 5.6 min on 4 vCPUs (Intel Xeon)."]}}